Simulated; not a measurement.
{"step": "Ru(CO)4* → Ru(CO)3* + CO*", "covered_by": "CO*, 4 in the cell, or 3.9 a nm²", "face": "Ru(0001)", "about": "Part of a network of reactions for the thermal atomic layer deposition of Ru on itself. The slab was cut from the crystal at rev-vdW-DF2's lattice (a = 2.711, c = 4.276 Å), and is 6.4 Å thick, with its lowest 50% of atoms held. In rev-vdW-DF2's tests of this slab with Cl, CO and an adatom, a finer k-mesh than the energies' moved an energy of adsorption by up to 0.01 eV (0.5%), a wider cell (where the site was the same) by 0.01 eV (0.6%), and more held layers by 0.07 eV (3.3%), where the percentages are of those energies' mean size.", "method": "Plane-wave PAW DFT in our DFT code. rev-vdW-DF2 made the structures and vibrations, from starts that learned potentials proposed, and r²SCAN+rVV10, optB88-vdW and RPBE are single points on those structures. optB88-vdW is close kin to rev-vdW-DF2, so their agreement shows little. RPBE has no dispersion, so it binds large fragments too weakly, to the slab and to each other. A star marks what is adsorbed. Energies are electronic, with no zero-point energy unless they say so. PET-MAD ran with D3 dispersion. The slab is Ru64, with its lowest 32 atoms held, in a cell of 1.02 nm² by 25 Å, with a dipole correction. Its k-mesh is 2×2 shifted for structures and 3×3 shifted for energies, which are extrapolated from a Gaussian smearing of 0.2 eV. Each energy had a search for lower electronic states. rev-vdW-DF2's also tested for a magnet, and the other methods have spin only where it found one. In a bond or a structure the slab's atoms are marked (s) and the layer's (l), and z is from the slab's highest atom under the layer alone. Atoms count as bonded within 1.22 times the sum of their covalent radii plus 0.1 Å, and hollows of different stacking aren't told apart. Wavenumbers are with the slab held still, so by the reduced mass the stretch of a bond to one of its atoms is too low, by up to about half where that atom is much the lighter. The layer is held still too, so the stretch of a heavy atom's bond to one of its light atoms can be several times too low. The layer's copies are spectators, and whatever the equation names is added to them. Every structure has that same count, which stay whole on the slab but are arranged anew, and its energy is taken against the layer alone, as its own search arranged it, which needn't be the lowest way. What is added can squeeze the spectators into the rest of a small cell, which can cost more than on a wide face at this coverage. Only a metal atom that is added, bare or in a complex, may bond to spectators, and not if one of its ligands is their like. Any other bond to one counts as another species, and so as another step. Whether such a layer would form, or last at a process's temperature, isn't tested here. Each reactant and product is at its lowest found, in a cell of its own with the whole layer. But Ru(CO)4* was sought by landing the free molecule, so a lower form may lie behind a barrier. A path may pass through such a form, and the values still count from the given one.", "the_layer_alone_in_rev-vdW-DF2": {"copies_by_their_bonds": {"C to 1 Ru": 4}}, "search": "The learned potential PET-MAD began 18 scans and 40 guesses with the bonds half made, tried tops in 80 further arrangements of the spectators, and refined the lowest. DFT tried 4 of its lowest paths, and a lower one may exist. Moves between sites, of the spectators too, are taken to be faster than the step.", "known_errors": ["Against 15 barriers of small molecules on Ru, Rh, Ir and NiAl, derived from measurements (three are those of functionals that match molecular beams, one of them RPBE), the mean absolute error was 0.41 eV (46% of the mean size) in rev-vdW-DF2, 0.50 (55%) in r²SCAN+rVV10, 0.35 (39%) in optB88-vdW and 0.16 (18%) in RPBE. On average rev-vdW-DF2 put the 7 from the gas 0.56 eV (77%) too low, the 5 splittings on the surface 0.29 eV (31%) too low and the 3 recombinations 0.28 eV (22%) too high. In rev-vdW-DF2, 29 differences between them of over 0.2 eV (0.87 on average) were 58% off, and 86% had the right sign. So rev-vdW-DF2 missed our pass mark (0.2 eV and 25%, with differences under 50% off and 85% right in sign). RPBE met it. Trends between faces are barely tested. No measured case had a halogen, a precursor or a large ligand, or was on Mo or a silicide.", "In all 26 whole reactions that were checked against tabulated enthalpies (of metal halides, carbonyls and RuO₄), all four methods put the way from the gaseous precursor to the film too far uphill, by a mean 1.6 to 1.9 eV a molecule (47% to 57% of the mean size). Their spread doesn't show this error, and how it's shared among the steps is unknown.", "That check is of clean faces. Among spectators only two values were checked, water's binding among O on Ru and CO's barrier to burning among O on Rh (with 0.44 of a layer, against the measured 0.5), and the mean absolute error was 0.18 eV (20% of the mean size) in rev-vdW-DF2, 0.33 (37%) in r²SCAN+rVV10, 0.18 (21%) in optB88-vdW and 0.27 (30%) in RPBE. These are too few for a pass.", "A lower arrangement may exist. A fragment that is no step's reactant has seldom had such a start.", "Of 161 random states and tops on covered faces, a search twice as long from another seed found one lower by over 0.1 eV for 29 (18%), by 1.12 eV at most, and only a higher one for 25. It found one for 1 of the 2 that had none.", "In 14 random cases with no spin in the narrower cells, VASP's r²SCAN+rVV10 gave the saddles' heights over their two ends within 0.008 eV of this program's on average (1.0% of their mean size), and 0.04 eV at worst."], "outcome": "On the lowest proposed path DFT found no saddle, and its start relaxed straight to the products. The top is no stationary point: DFT relaxed it with its reacting coordinates held where PET-MAD's path was highest, and with springs on any other bond within the adsorbate that was about to part.", "top_above_the_reactants_eV": {"covered": {"rev-vdW-DF2": 0.35, "r²SCAN+rVV10": 0.41, "optB88-vdW": 0.18, "RPBE": -0.15, "range": "0.56 eV, 206% of their mean size (0.23 eV without RPBE)"}, "clean": {"rev-vdW-DF2": 0.24, "r²SCAN+rVV10": 0.36, "optB88-vdW": 0.1, "RPBE": -0.13}}, "top_above_the_free_molecule_eV": {"covered": {"rev-vdW-DF2": -3.75, "r²SCAN+rVV10": -4.31, "optB88-vdW": -3.67, "RPBE": -1.76, "range": "2.55 eV, 76% of their mean size (0.64 eV without RPBE)", "signs": "agree"}, "clean": {"rev-vdW-DF2": -3.94, "r²SCAN+rVV10": -4.5, "optB88-vdW": -3.81, "RPBE": -2.25}}, "entrance": "PET-MAD pressed the molecule through the layer onto the slab and lifted it off in several ways, and DFT relaxed only the highest point of the lowest one or two, with the height of its centre held and springs that keep its bonds from stretching far, which can raise it. A point whose layer then moved by over 0.8 Å is passed over, so the easiest way in may be lower. It lay 4.2 Å from the slab, and at -0.16 eV against the free molecule in rev-vdW-DF2. So no clear barrier over the gas was seen, but the potential may hide one further in.", "rates": {"about": "By transition-state theory, at kT/h over the highest in free energy of the top and the two sides, with no tunnelling, diffusion or count of equivalent paths. Where two fragments meet, a constant is per site, and is to be multiplied by both coverages. The adsorbate's atoms vibrate harmonically on a rigid slab, with imaginary modes and those under 50 cm⁻¹ raised to that, which understates the entropy of what is loosely bound. They leave out the layer's own vibrations and the entropy of its arrangements. The products apart have no energy here, so no rise to them is counted.", "°C": [200, 300, 400], "forward": {"rev-vdW-DF2_zero_point_change_to_the_top_eV": 0.03, "rev-vdW-DF2_prefactor_over_the_top_at_300_°C_per_s": "8.3e+13", "log10_rate_constant_per_s": {"rev-vdW-DF2": [9.8, 10.5, 11.1], "r²SCAN+rVV10": [9.1, 10.0, 10.6], "optB88-vdW": [11.6, 12.1, 12.4], "RPBE": [13.0, 13.1, 13.1], "range": [3.9, 3.1, 2.5], "range_without_RPBE": [2.5, 2.1, 1.8]}}, "from_the_gas": {"about": "Of an ideal gas that is trapped at every collision, and then either leaves or takes this step, on 15 sites a nm². It assumes a free way to where the path begins, which may be a ready hole in the layer, so the real chance may be orders of magnitude lower.", "collisions_per_site_and_s_at_10_Pa": [5500.0, 5000.0, 4600.0], "log10_chance_per_collision_if_the_way_in_is_free": {"rev-vdW-DF2": [0.0, 0.0, 0.0], "r²SCAN+rVV10": [0.0, 0.0, 0.0], "optB88-vdW": [0.0, 0.0, 0.0], "RPBE": [0.0, 0.0, 0.0], "range": [0.0, 0.0, 0.0], "range_without_RPBE": [0.0, 0.0, 0.0]}}}, "in_rev-vdW-DF2": {"apart": {"Ru(CO)4*": "Ru to 3 Ru; C to 2 Ru (×2); O to 1 Ru (×2); C to 3 Ru"}, "along_the_path": {"top": {"eV_against_the_top_on_the_structures_mesh": 0.0, "parting_Ru1–C2_Å": 3.12, "bonded": "Ru to 4 Ru; C to 1 Ru; C to 2 Ru; O to 1 Ru"}, "after": {"eV_against_the_top_on_the_structures_mesh": -0.02, "parting_Ru1–C2_Å": 3.13, "bonded": "Ru to 3 Ru; C to 1 Ru; C to 2 Ru; O to 1 Ru"}}, "at_the_top": {"bonds_to_the_slab_Å": {"Ru1–Ru(s)": [2.61, 2.7, 3.12, 3.13], "C2–Ru(s)": [1.89], "C8–Ru(s)": [2.09, 2.47], "O9–Ru(s)": [2.22]}, "own_bonds_Å": {"C2–O3": 1.17, "Ru1–C4": 1.9, "C4–O5": 1.15, "Ru1–C6": 1.89, "C6–O7": 1.16, "Ru1–C8": 1.93, "C8–O9": 1.24}, "bader_charge_e": -0.6, "bader_charges_e": {"Ru1": 0.55, "C2": 0.8, "O3": -1.09, "C4": 0.95, "O5": -1.07, "C6": 0.92, "O7": -1.08, "C8": 0.51, "O9": -1.08}, "work_function_eV": {"the_layer_alone": 5.94, "with_it": 6.15}, "wavenumbers_cm-1": "28 36 41 44 53 84 99 105 138 148 264 306 329 379 391 394 411 428 448 473 489 531 561 1480 1897 1968 2019", "to_the_nearest_spectators_Å": ["O9–C(l) 2.99", "O7–O(l) 3.08", "O9–C(l) 3.21"], "structure_Å": "Ru1 0.00 0.00 2.11; C2 -0.14 3.10 1.83; O3 -0.29 3.58 2.88; C4 0.80 0.81 3.64; O5 1.33 1.28 4.54; C6 -1.07 -1.07 3.24; O7 -1.68 -1.76 3.93; C8 1.54 -1.06 1.63; O9 2.40 -1.84 2.04; Ru(s) 0.06 -2.24 -0.07; Ru(s) -1.33 0.05 -0.14; Ru(s) 0.08 2.40 0.09; Ru(s) 1.51 0.07 -0.13; Ru(s) 2.81 -2.28 -0.10; C(l) 1.64 -4.74 1.85; O(l) -1.76 -4.69 2.99; C(l) 5.58 -2.24 1.88"}}, "notes": ["On the clean face, the Ru–O distance is already 2.52 Å in the minimum before the saddle, which is past what counts as a bond. ", "Where a top lies below the reactants or the products, the barrier is only the rise to the higher of those."], "doubts": ["Some of these results are doubtful; see the notes after them."], "notes_on_the_results": {"doubts": ["Ru(CO)4* has a ligand that touches its Ru only by another atom than the usual C, which is 2.62 Å away.", "In rev-vdW-DF2 1 of 5 starts of Ru(CO)4* didn't stay as they were. The lowest of those became Ru(CO)3* + CO*, 0.29 eV above the given state, which may be short-lived.", "Ru(CO)4* on the clean face has a ligand that touches its Ru only by another atom than the usual C, which is 2.64 Å away.", "In rev-vdW-DF2 1 of 5 starts of Ru(CO)4* on the clean face didn't stay as they were. The lowest of those became Ru(CO)3* + CO*, 0.22 eV above the given state, which may be short-lived.", "On PET-MAD 18 of 112 starts of Ru(CO)4* on the clean face broke up, so it may split as it lands. Its state is only the lowest that stayed whole."]}, "run_times": ["a search for a fragment's layers with the learned potential PET-MAD (104 atoms): 2,716 s on 16 vCPUs (AMD EPYC).", "anneals by molecular dynamics, and relaxations with a learned potential, and not DFT (72 atoms): 202 s on one shared H100.", "relaxations with a learned potential, and not DFT (72 atoms): 1 s on one shared H100.", "rev-vdW-DF2 relaxation of a slab in our DFT code, 5 runs (72 atoms): 74 to 244 s each on 16 vCPUs (AMD EPYC, Intel Xeon).", "rev-vdW-DF2 single point on a slab in our DFT code, with a search for lower electronic states, 4 runs (72 to 81 atoms): 30 to 498 s each on 16 vCPUs (AMD EPYC, Intel Xeon).", "a search for a fragment's poses with the learned potential PET-MAD (73 atoms): 1,491 s on 16 vCPUs (AMD EPYC).", "a search for a step's saddles with the learned potential PET-MAD, 2 runs (73 to 81 atoms): 950 to 1,505 s each on 16 vCPUs (AMD EPYC).", "a search for a fragment's poses among spectators with the learned potential PET-MAD (81 atoms): 983 s on 16 vCPUs (AMD EPYC).", "rev-vdW-DF2 search for a saddle and its ends in our DFT code, with the learned potential PET-MAD choosing the steps (81 atoms): 1,175 s on 16 vCPUs (AMD EPYC).", "r²SCAN+rVV10 single point on a slab in our DFT code, with a search for lower electronic states, 2 runs (72 to 81 atoms): 133 to 470 s each on 16 vCPUs (AMD EPYC, Intel Xeon).", "optB88-vdW single point on a slab in our DFT code, with a search for lower electronic states, 2 runs (72 to 81 atoms): 56 to 66 s each on 16 vCPUs (AMD EPYC).", "RPBE single point on a slab in our DFT code, with a search for lower electronic states, 2 runs (72 to 81 atoms): 43 to 56 s each on 16 vCPUs (AMD EPYC, Intel Xeon).", "rev-vdW-DF2 force constants of an adsorbate by finite differences in our DFT code, 2 runs (81 atoms): 441 to 459 s each on 16 vCPUs (AMD EPYC)."]}